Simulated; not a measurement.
{"formula": "YbOsF6", "space_group": "Fm-3m", "property": "Bader charges", "method": {"name": "r²SCAN, with Bader's analysis of the density", "program": "our DFT code", "known_error": "In our tests on over 100 crystals, our DFT code's and VASP's mean charges of an element differed by 0.01 e in the median, and by about 0.3 e at most, in perchlorates, where our DFT code's match a calculation with all the electrons."}, "notes": ["A Bader charge is not an oxidation state: in a salt it's usually smaller, and in an alloy it also counts how the atoms share the space.", "Our own script averages the atoms' charges, and gives any maximum of the density on a bond between two like atoms of a non-metal or metalloid to those atoms.", "Electrons between the atoms, as in an electride, count as an atom's unless the density has a maximum there.", "The values leave out spin–orbit coupling.", "The remaining notes are on the crystal's structure and ground state.", "r²SCAN binds trivalent Yb too weakly, by about 0.6 eV for each Yb atom beyond its usual error, and divalent YbCl₂ by 0.4, in our tests against measurement. It also puts Yb's filled 4f levels too high, which narrows the gap of a compound of divalent Yb or closes it.", "The magnetic orders were compared without spin–orbit coupling, which is strong on Os, and can change which is lowest.", "r²SCAN can give a metal moments that are too large, or that the real one lacks, and can choose the wrong order."], "caution": "The crystal's structure or ground state is in some doubt; see the notes after the results.", "values": {"mean_charges_e": {"Yb": 2.14, "Os": 2.14, "F": -0.71}, "mean_basin_volumes_Å3": {"Yb": 13.4, "Os": 13.3, "F": 16.3}}, "structure": {"cell": {"a": 8.346}, "sites": [["Yb", "4a", 0, 0, 0], ["Os", "4b", 0.5, 0.5, 0.5], ["F", "24e", 0.2621, 0, 0]], "relaxed_in": "r²SCAN", "starting_structure": "a calculated one from the Alexandria database"}, "ground_state": {"method": "r²SCAN", "program": "our DFT code", "energy_above_hull_meV_per_atom": 155, "magnetic_order": "antiferromagnetic"}, "notes_on_the_results": {"notes": ["The basins leave out 14% of the cell, where the density is under 0.001 electrons per bohr³.", "The remaining notes are on the crystal's structure and ground state.", "In its magnetic order, a distortion strains the crystal by up to 0.7% and shifts atoms by up to 0.02 Å, which is averaged out in the structure that is given.", "With an open 4f shell on Yb, the crystal may really have a gap: in our tests r²SCAN left none in NaYbS₂, to which HSE06 gave 2.2 eV.", "Spin–orbit coupling takes the ground state's density of states at the Fermi level from 0.76 to 1.30 per eV per atom. So large a change may come from a sharp peak, and is then unreliable."]}, "run_times": {"this_property": ["Our DFT code, r²SCAN single point with Bader charges, with its SCF unconverged (32 atoms, 216 k-points, spin-polarised): 10 min on 16 vCPUs (Intel Xeon).", "Our DFT code, r²SCAN single point with Bader charges (32 atoms, 216 k-points, spin-polarised): 17 min on 32 vCPUs (Intel Xeon).", "Together these used 12 vCPU-hours."]}}